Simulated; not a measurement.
{"formula": "AlCrF6", "space_group": "R-3", "property": "refractive index and optical absorption", "method": {"name": "r²SCAN+U by independent particles, moved to HSE06's gap, without excitons, local fields, phonons or spin–orbit coupling", "program": "dft", "known_error": "We have no test on magnets, and in our tests on 54 other crystals with direct gaps over 1.2 eV, it missed the refractive index measured below the gap by 3% on average."}, "notes": ["In a magnet one shift for all transitions is crude, and those within an ion's own shell, which colour many such crystals, are missing.", "The onsets share the error of HSE06's gap. In our tests on 44 magnetic insulators of 3d metals, HSE06 missed the measured gap, mostly an edge of absorption, by 0.7 eV on average, and was usually too wide.", "Coordinates of k are in the reciprocal axes of the conventional cell.", "The remaining notes are on the crystal's structure and ground state.", "In our tests on five chlorides and bromides, the gap in r²SCAN with a U was up to 1.5 eV too narrow. We have tested no fluoride, whose gap may be several eV too narrow.", "r²SCAN+U can choose the wrong magnetic order, or give one to a crystal that really has none."], "caution": "The crystal's structure or ground state is in some doubt; see the notes after the results.", "structure": {"cell": {"a": 4.907, "c": 12.886}, "sites": [["Al", "3a", 0, 0, 0], ["Cr", "3b", 0, 0, 0.5], ["F", "18f", 0.0106, 0.3953, 0.7475]], "relaxed_in": "r²SCAN+U (U = 1 eV on Cr)", "starting_structure": "a calculated one from the Alexandria database"}, "values": {"refractive_index_at_long_wavelengths": 1.48, "electronic_permittivity": 2.18, "refractive_index_at_589_nm": 1.49, "birefringence_at_long_wavelengths": 0.002, "birefringence_at_589_nm": 0.003, "abbe_number": 76, "onset_of_direct_absorption_at_1_per_μm_eV": 5.84, "onset_above_band_gap_eV": 0.22, "onset_of_direct_absorption_at_10_per_μm_eV": 8.13, "direct_absorption_at_589_nm_per_μm": 0, "efficiency_of_an_ideal_solar_cell_0.5_μm_thick_by_direct_absorption_percent": 0.0}, "ground_state": {"method": "r²SCAN+U", "program": "dft", "energy_above_hull_meV_per_atom": 6, "magnetic_order": "ferromagnetic", "kind_of_order_is_decided_in_this_method": false}, "notes_on_the_results": {"notes": ["Every transition is moved up by 1.76 eV, which makes the least direct gap 5.62 eV, as in HSE06. That is also its band gap.", "The transition across r²SCAN+U's least direct gap, at the zone-boundary point k = (0, 0.5, 1), is forbidden or nearly so: its Kane energy 2|p|²/m is under 0.01 eV. No transition at that point up to 3.0 eV higher has a mean Kane energy of 1 eV.", "The polarisations' onsets lie close together: their spread, from where one reaches 1 per μm to where all do, is 0.01 eV.", "Up to 13 eV, the mean ε₂, smoothed, has 6 peaks, of which the lowest in energy and the most prominent are 0.21 at 6.1 eV, 2.0 at 9.1 eV, 2.1 at 10.3 eV and 1.5 at 11.8 eV.", "The remaining notes are on the crystal's structure and ground state.", "The magnetic order is undecided, since the lowest states are too close to rank with confidence.", "The gap depends on the order: in r²SCAN+U and on the same k-points, another state, with opposed spins and no net moment, has a gap that is 0.16 eV wider."]}, "run_times": {"this_property": ["HSE06 single point (8 atoms, 4×4×4 k-mesh, spin-polarised): 13 s on 16 vCPUs (AMD EPYC).", "r²SCAN+U single point with independent-particle optics, 2 runs (8 atoms, 8×8×8 k-mesh, spin-polarised): 34 s (1 k-point for the optics, 19 empty bands) and 7.8 min (27 empty bands) on 4 vCPUs (AMD EPYC).", "Together these used 37 vCPU-minutes."]}}